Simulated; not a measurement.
{"material": "amorphous Ta₅₇Ti₄₃ oxide", "nominal_atomic_percent": {"O": 69.56, "Ta": 17.35, "Ti": 13.09}, "how_its_cells_were_made": "The learned potential PET-MAD-S 1.6 cooled 6 melts of about 101 atoms (starting temperature 4100 to 4300 K) at 90 to 94 K/ps, with its pressure corrected to DFT's, to 45% of their starting temperature, and then to 300 K in a few ps. VASP, in r²SCAN+rVV10 without spin, then relaxed each glass's atoms and volume at 0 K. Springs kept the hot anions from pairing. So fast a quench leaves more disorder than a real glass has, and the composition may really crystallise or unmix.", "cell": "Number 2 of 6. One cell's values scatter about the glass's.", "atoms_in_the_cell": {"O": 71, "Ta": 18, "Ti": 13}, "structure": {"method": "A learned potential's quench, last relaxed in r²SCAN+rVV10 by our DFT code.", "cubic_cell_side_angstrom": 10.964, "positions_angstrom": {"O": [[5.25, 4.44, 2.23], [0.66, 8.34, 4.4], [2.73, 1.91, 6.98], [0.45, 1.03, 9.13], [3.65, 3.16, 4.47], [3.83, 6.09, 4.05], [3.12, 10.82, 8.38], [10.22, 8.1, 7.1], [3.69, 6.1, 0.85], [10.11, 3.09, 4.18], [0.13, 7.81, 1.79], [9.58, 5.6, 2.47], [0.55, 5.62, 0.29], [8.17, 1.68, 8.38], [9.94, 1.33, 1.75], [5.38, 2.49, 6.83], [4.1, 4.74, 6.83], [1.76, 6.73, 6.23], [1.17, 4.19, 5.6], [4.28, 10.75, 0.4], [2.48, 1.46, 10.8], [9.27, 8.89, 4.48], [8.84, 4.7, 10.73], [1.42, 9.35, 6.8], [6.47, 1.16, 0.27], [7.03, 2.33, 2.51], [0.56, 3.02, 0.2], [1.74, 3.42, 8.77], [4.32, 1.88, 9.15], [9.36, 10.66, 6.41], [2.15, 4.45, 2.02], [2.69, 8.11, 8.53], [6.04, 10.89, 8.33], [10.27, 10.46, 0.12], [10.0, 3.56, 8.85], [6.5, 6.88, 3.56], [4.9, 5.83, 9.54], [0.24, 8.52, 9.39], [9.26, 7.51, 10.75], [6.33, 3.83, 4.74], [0.32, 0.14, 4.75], [8.66, 9.66, 8.91], [9.86, 6.11, 4.95], [2.09, 7.78, 0.16], [5.18, 8.15, 1.95], [4.06, 2.03, 1.96], [3.71, 10.18, 2.88], [4.41, 8.45, 10.57], [3.87, 3.53, 0.1], [8.77, 1.89, 10.76], [7.4, 9.07, 6.49], [1.31, 1.85, 2.72], [6.47, 3.64, 10.35], [10.52, 6.11, 8.59], [7.64, 7.14, 8.64], [8.73, 0.59, 3.68], [1.92, 5.91, 9.03], [0.96, 6.07, 3.44], [6.38, 9.57, 4.13], [4.88, 8.42, 7.66], [6.7, 6.05, 0.92], [1.71, 10.04, 0.92], [8.51, 7.82, 2.26], [7.37, 4.18, 7.81], [7.42, 10.21, 1.76], [3.56, 8.69, 5.2], [5.29, 1.07, 4.08], [2.61, 7.86, 2.6], [7.11, 0.59, 6.0], [4.23, 10.78, 6.17], [6.28, 6.19, 6.21]], "Ta": [[1.03, 7.31, 7.94], [2.21, 2.75, 1.31], [0.47, 4.6, 9.6], [10.78, 9.48, 5.78], [10.07, 7.4, 3.41], [7.93, 1.02, 1.54], [5.98, 4.28, 6.51], [8.16, 3.36, 9.37], [4.66, 1.57, 0.03], [7.84, 10.94, 7.77], [8.57, 6.13, 0.91], [3.42, 9.22, 1.15], [1.8, 6.32, 1.54], [6.5, 7.68, 7.27], [5.33, 2.84, 3.37], [2.86, 3.53, 6.09], [2.5, 7.34, 4.55], [10.58, 1.41, 3.56]], "Ti": [[6.81, 8.58, 2.6], [2.16, 1.59, 8.91], [3.56, 7.06, 9.92], [5.22, 4.81, 0.06], [0.37, 8.98, 0.25], [7.94, 10.44, 4.94], [9.3, 7.94, 8.94], [5.13, 6.3, 2.68], [10.87, 4.78, 4.38], [3.29, 9.43, 7.25], [10.52, 1.28, 10.72], [4.74, 0.97, 7.56], [4.66, 10.38, 4.35]]}}, "density": {"method": "The volume that VASP's r²SCAN+rVV10 gave after the learned potential's quench.", "known_error": "It was 4% from the measured density (root mean square) in 45 oxide glasses and dense films.", "g_per_cm3": 6.32}, "thermal_conductivity": {"method": "Calculated by the harmonic theory of Allen and Feldman, in r²SCAN+rVV10 without spin, by our plane-wave PAW DFT code. That relaxed the cell's atoms again at its volume, to 0.003 eV/Å, and found its force constants by perturbation theory, at 500 eV and Γ. They were interpolated to 4×4×4 wavevectors, with the long-ranged forces of the Born charges. A mode's diffusivity sums its couplings to the others by the heat flux, and we gave that sum's delta function a Gaussian's standard deviation of 1.1 meV, which is four spacings of the lower half of the modes. The modes have Bose–Einstein statistics, and the structure is frozen at every temperature. Anharmonicity, the long free paths of sound waves, any electrons' heat and a film's interfaces are left out.", "known_error": "It usually reads low, and it failed its check on films. For about 55 bulk oxide glasses at room temperature, it gave a median 0.8 of the measured value, and 0.65 to 1.1 for eight in ten. About a quarter of those were measured as diffusivities, which we multiplied by our own heat capacities. For 19 oxide and nitride films the median was 0.8 too, but that range was 0.5 to 1.6, and it predicted the changes between one laboratory's films no better than assuming none. In–Zn and In–Ga–Zn oxides read 0.45 to 0.75, and no oxide of Hf or Zr could be checked. Other temperatures are nearly unchecked, and the cold values can be much lower still, as Si₃N₄'s was at 100 K.", "cautions": ["Some of these results are doubtful; see the notes after them."], "at_300_k_w_per_m_k": 0.802, "along_x_y_and_z_at_300_k_w_per_m_k": [0.77, 0.873, 0.762], "by_temperature_w_per_m_k": {"100 K": 0.382, "150 K": 0.537, "200 K": 0.652, "250 K": 0.738, "300 K": 0.802, "400 K": 0.885, "500 K": 0.934, "600 K": 0.964}, "notes_on_the_results": {"cautions": ["In this cell, some interpolated modes away from Γ are imaginary, and are left out."]}}, "dielectric_response": {"method": "Perturbation theory in r²SCAN+rVV10 by our DFT code, on a shifted 2×2×2 mesh, with the ions' part from the harmonic modes at Γ. One soft mode can dominate that part in a cell.", "known_error": "These weren't themselves checked against measurements. In 356 oxide cells both constants were a median 2% above those of a method in VASP, whose static constant erred by about 25% against measured oxides. That one was 1.6 to 1.8 times too high for five of nine films with much La or Zr, and only 0.4 to 0.6 of the four highest measured constants, those of Nb₂O₅, SrTa₂O₆, LaLuO₃ and a bismuth borate.", "electronic_dielectric_constant": 4.8, "static_dielectric_constant": 26.8, "mean_born_charges_e": {"O": -2.59, "Ta": 6.39, "Ti": 5.3}}, "run_times": ["r²SCAN+rVV10 relaxation, perturbation theory with a field and Allen–Feldman sums in our DFT code (102 atoms): 521 s on 16 vCPUs (AMD EPYC)."]}